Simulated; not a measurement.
{"formula": "Sc2MnCuC", "space_group": "P4/mmm", "property": "plasma frequency and Fermi velocity", "method": {"name": "r²SCAN", "program": "The DFT code and BoltzTraP2 26.3.1", "known_error": "In our tests on 28 metals, its plasma frequencies missed the measured ones by 13% in the median and were mostly too high, most of all in the magnets Fe and FeSn, at 1.7 and 2.6 times the measured."}, "notes": ["BoltzTraP2 interpolated the bands from 845 irreducible k-points. The sums over the Fermi surface are at 300 K, without spin–orbit coupling. The plasma frequency is Drude's, unscreened. All electrons are taken to have one mean free path λ, which isn't calculated. Correlations that make electrons heavier are left out.", "These are the figures of the magnetic order that is given, and can change much with that order.", "The remaining notes are on the crystal's structure and ground state.", "r²SCAN can give a metal moments that are too large, or that the real one lacks, and can choose the wrong order."], "structure": {"cell": {"a": 4.495, "c": 3.843}, "sites": [["Sc", "2e", 0, 0.5, 0.5], ["Mn", "1a", 0, 0, 0], ["Cu", "1c", 0.5, 0.5, 0], ["C", "1b", 0, 0, 0.5]], "relaxed_in": "r²SCAN", "starting_structure": "a calculated one from the Alexandria database"}, "values": {"plasma_frequency_eV": 2.74, "rms_fermi_velocity_1e5_m_per_s": 3.38, "resistivity_times_mean_free_path_1e-16_ohm_m2": 25.0}, "ground_state": {"method": "r²SCAN", "program": "dft", "energy_above_hull_meV_per_atom": 36, "magnetic_order": "antiferromagnetic"}, "notes_on_the_results": {"notes": ["On their own k-mesh, these sums have 0.39 states per eV and atom at the Fermi level.", "The resistivity times λ is 25.3 × 10⁻¹⁶ Ω m² in the ab plane and 24.3 along c, with a harmonic mean of 25.0."]}, "run_times": {"this_property": ["r²SCAN single point with band energies, 8 runs (10 atoms, 576 k-points, spin-polarised): from 16 s (bands at 60 k-points) to 33 s (bands at 320 k-points) on 16 vCPUs (AMD EPYC), summing to 3.4 min.", "BoltzTraP2, band interpolation and Boltzmann transport, 4 runs (10 atoms, 10 bands): from 4 s (60 irreducible k-points) to 14 s (845 irreducible k-points) on 4 vCPUs (AMD EPYC), summing to 30 s.", "Together these used 56 vCPU-minutes."]}}